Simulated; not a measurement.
{"formula": "Ba2SbCl", "space_group": "Pnma", "property": "Mössbauer parameters", "of": {"nucleus": "121Sb"}, "method": {"name": "r²SCAN+rVV10", "program": "our DFT code", "known_error": "In our tests its isomer shifts missed 16 measured ones by 0.5 mm/s on average, and its quadrupole couplings missed 83 measured ones of various elements, three of them Sb's, by 10% in the median."}, "notes": ["The parameters are for atoms at rest. Velocities are for the γ ray of 37.13 keV. The coupling is eQVzz, for the ground level's tabulated quadrupole moment Q of −543 mb (Stone, IAEA, INDC(NDS)-0833, 2021).", "The isomer shift is against InSb, from the density at the nucleus by a straight line that is fitted to the measured shifts of 16 sites. In our tests that line put InSb itself at +0.47 mm/s, and not at zero. How well it ranks similar crystals hasn't been tested.", "Spin–orbit coupling is left out, which can move the gradients at and beside Sb. In our tests it moved some heavy elements' by next to nothing, and Bi's in Bi₂Se₃ by over half.", "The remaining notes are on the crystal's structure and ground state.", "Without spin–orbit coupling, a narrow gap in r²SCAN+rVV10 of a compound of Sb, Te, Hg or Tl can be too wide as well as too narrow."], "structure": {"cell": {"a": 8.238, "b": 4.78, "c": 15.899}, "sites": [["Ba", "4c", 0.1508, 0.25, 0.245], ["Ba", "4c", 0.2683, 0.25, 0.4993], ["Sb", "4c", 0.0946, 0.25, 0.8556], ["Cl", "4c", 0.415, 0.25, 0.0957]], "relaxed_in": "r²SCAN+rVV10", "starting_structure": "a guess, made by putting other elements into another crystal's structure, and relaxing or resizing it with learned potentials"}, "values": {"sites": {"Sb": {"isomer_shift_mm_per_s": 1.22, "quadrupole_coupling_mm_per_s": 1.75, "Vzz_1e21_V_per_m2": -3.99, "asymmetry": 0.78, "Vzz_axis": "along b"}}}, "ground_state": {"method": "r²SCAN+rVV10", "program": "our DFT code", "energy_above_hull_meV_per_atom": 24, "magnetic_order": "none"}, "notes_on_the_results": {"notes": ["By Löwdin's projections, Sb's valence shell holds 1.54 s and 4.07 p electrons, of which the p orbital along the axis of Vzz holds 1.35 electrons, and the two across it 1.36 each on average. These counts move charge from anions to cations, so they compare only between sites with like neighbours, and to about 0.03 electron. In our tests an imbalance of under 0.2 electron followed the gradient poorly. In a few test crystals an s electron was worth about −19 mm/s of shift, and a p electron +1.", "The remaining notes are on the crystal's structure and ground state.", "An estimate puts this formula's other structure higher. It rests on a stored DFT result in VASP's r²SCAN+rVV10, shifted by a fit to the scale of our DFT code's r²SCAN+rVV10. Only the shift depends on a structure that a learned potential relaxed."]}, "run_times": {"this_property": ["Our DFT code, r²SCAN+rVV10 single point with electric field gradients (16 atoms, 64 k-points): 20 s on 16 vCPUs (Intel Xeon).", "Our DFT code, r²SCAN+rVV10 single point (16 atoms, 64 k-points): 20 s on 16 vCPUs (Intel Xeon).", "Together these used 11 vCPU-minutes."]}}